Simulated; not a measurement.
{"formula": "PuRh2", "space_group": "Fd-3m", "property": "a calculation that gave no result", "of": {"calculation": "a slab", "settings": {"faces": 3, "most_electrons": 2100, "hybrid_electrons": 1200, "states": true, "thickness": 12, "hybrid": false}, "face": "(1 1 1)", "cut": "2 of 2"}, "method": {"name": "a slab, for the crystal as relaxed in r²SCAN", "program": "dft"}, "notes": ["The remaining notes are on the crystal's structure and ground state.", "A partly filled 5f shell has several states in r²SCAN, and a calculation can end in one that is up to 0.1 eV per atom above the lowest, with another gap and another ranking of the magnetic orders. In our tests, r²SCAN's volumes for metals with moments on plutonium ran from 6% too small to 10% too large.", "The ground state's moments on plutonium are the spins alone, without the orbital moments that spin–orbit coupling brings. The real moments on plutonium, and their order, may be quite different, and in many such metals they vanish.", "DFT can miss strong correlation in the 5f bands of plutonium, so the real states at the Fermi level may be quite different.", "r²SCAN can give a metal moments that are too large, or that the real one lacks, and can choose the wrong order."], "caution": "The crystal's structure or ground state is in some doubt; see the notes after the results.", "structure": {"origin_choice": 2, "cell": {"a": 7.519}, "sites": [["Pu", "8a", 0.125, 0.125, 0.125], ["Rh", "16d", 0.5, 0.5, 0.5]], "relaxed_in": "r²SCAN", "starting_structure": "a measured one from the Crystallography Open Database"}, "ground_state": {"method": "r²SCAN", "program": "dft", "energy_above_hull_meV_per_atom": 0, "magnetic_order": "ferromagnetic", "kind_of_order_is_decided_in_this_method": false}, "notes_on_the_results": {"notes": ["The slab of (1 1 1) gave no values. A run needed more time or memory than it was given.", "The remaining notes are on the crystal's structure and ground state.", "The magnetic order is undecided, since an order that lay near or below parallel spins in rougher runs has no final run on this structure.", "A distortion to a lower symmetry shifts atoms by up to 0.03 Å, which is averaged out in the structure that is given.", "Spin–orbit coupling takes the ground state's density of states at the Fermi level from 1.13 to 1.44 per eV per atom. So large a change may come from a sharp peak, and is then unreliable."]}, "run_times": {"this_calculation": ["The learned potential PET-OMat, first guess at the structure, which DFT may not use (24 atoms): 9 s on 4 vCPUs (AMD EPYC).", "The learned potential PET-OMat, screening and relaxations of candidate slabs, 3 runs (at most 96 atoms): from 1.9 min (1 face) to 8.2 min (5 faces) on 16 vCPUs (AMD EPYC), summing to 14 min.", "r²SCAN relaxation in a fixed cell, with its SCF unconverged, 4 runs (72 atoms, 16 k-points, spin-polarised, cell with vacuum): 91 min to 3.8 h each on 32 vCPUs (Intel Xeon), summing to 12 h.", "r²SCAN relaxation in a fixed cell, with its SCF unconverged, 7 runs (spin-polarised, cell with vacuum): from 12 min (24 atoms, 35 k-points) to 3.4 h (48 atoms, 28 k-points) on 16 vCPUs, summing to 14 h.", "r²SCAN relaxation in a fixed cell, out of memory, 5 runs (spin-polarised, cell with vacuum): from 6 s (48 atoms, 28 k-points) to 10 s (72 atoms, 16 k-points) on 32 vCPUs (Intel Xeon), summing to 39 s.", "r²SCAN relaxation in a fixed cell, 2 runs (24 atoms, 35 k-points, spin-polarised, cell with vacuum, 8 steps): 52 to 71 min each on 16 vCPUs (Intel Xeon).", "r²SCAN relaxation in a fixed cell (24 atoms, 35 k-points, spin-polarised, cell with vacuum, 8 steps): 1.7 h on 32 vCPUs (Intel Xeon).", "r²SCAN single point, 2 runs (24 atoms, spin-polarised): 36 min (88 k-points, cell with vacuum) and 2.3 h (616 k-points) on 16 vCPUs (Intel Xeon).", "r²SCAN single point, 2 runs (24 atoms, 88 k-points, spin-polarised, cell with vacuum): 55 to 63 min each on 32 vCPUs (Intel Xeon).", "r²SCAN single point, with its SCF unconverged, 3 runs (24 atoms, spin-polarised): from 31 min (88 k-points, cell with vacuum) to 70 min (616 k-points) on 16 vCPUs (Intel Xeon), summing to 2.4 h.", "r²SCAN single point, out of memory (24 atoms, 616 k-points, spin-polarised): 3 s on 32 vCPUs (Intel Xeon).", "Together these used 853 vCPU-hours."]}}